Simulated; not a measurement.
{"formula": "CrHBr4", "space_group": "C2/c", "property": "orbital make-up of the electronic states", "method": {"name": "r²SCAN+U+rVV10 (U = 1 eV on Cr), with Löwdin's projections of the states", "program": "our DFT code", "known_error": "In our tests on eleven compounds of Cr to Ni, VASP's U, which acts on other orbitals than our DFT code's, gave the d states 1 to 9 points more of the valence edge, in one made the lowest empty state another band's, and moved the d states' centre up by up to 0.4 eV and the anion's p down by up to 0.6 in the five where those were compared, while another choice of orbitals often changes a share by 10 to 60% of itself."}, "notes": ["Our DFT code projects the states on free atoms' orbitals, made orthogonal by Löwdin's method, and our own script averages over energy, so counts and shares are approximate.", "A shell's centre is the mean energy of the middle 80% of its filled states, over all its element's atoms, and its marks are the means around their 10% and 90% points. Its count includes its share of the bonds, so a formally empty shell has one too.", "Energies are from the valence-band top, and states are counted down to −12 eV, or −17 for Cr 3d and Br 4p. A shell may have gaps between its marks, so its centre is a mean and needn't be a level. Weight in a distant band can pull a mark far out, and the centre too.", "The U lowers the filled states of the shell that it acts on and raises the empty ones, so these figures depend on its size.", "The shares of the highest filled and the lowest empty state are means over any states that are degenerate with them. Those within 0.3 eV can differ, since a flatter band nearby can outweigh that state.", "The rest of the states lies in shells that aren't named, such as most elements' outer s, or in no orbital, as between the atoms. Most metals' empty p shells aren't projected on, so their neighbours' counts and shares take in part of that weight.", "These states are calculated without spin–orbit coupling, which would split Br 4p.", "The remaining notes are on the crystal's structure and ground state.", "In our tests on five chlorides and bromides, the gap in r²SCAN with a U was up to 1.5 eV too narrow.", "r²SCAN+U+rVV10 can choose the wrong magnetic order, or give one to a crystal that really has none."], "caution": "The crystal's structure or ground state is in some doubt; see the notes after the results.", "values": {"filled_shells": {"Cr 3d": {"electrons_per_atom": 4.5, "centre_eV": -2.25, "lower_mark_eV": -4.2, "upper_mark_eV": -0.8}, "H 1s": {"electrons_per_atom": 0.6, "centre_eV": -5.3, "lower_mark_eV": -5.5, "upper_mark_eV": -3.9}, "Br 4p": {"electrons_per_atom": 5.3, "centre_eV": -1.91, "lower_mark_eV": -4.1, "upper_mark_eV": -0.4}}, "shares_within_0.3_eV_of_the_valence_band_top_percent": {"Br 4p": 88, "Cr 3d": 11, "the rest": 1}, "shares_within_0.3_eV_of_the_conduction_band_bottom_percent": {"Cr 3d": 57, "Br 4p": 38, "the rest": 5}, "shares_of_the_highest_filled_state_percent": {"Br 4p": 86, "Cr 3d": 13, "the rest": 1}, "shares_of_the_lowest_empty_state_percent": {"Cr 3d": 61, "Br 4p": 32, "the rest": 7}, "other_spins_edge_below_the_valence_band_top_eV": 0.2, "other_spins_edge_above_the_conduction_band_bottom_eV": 1.3, "top_and_bottom_have_opposite_spins": false}, "structure": {"cell": {"a": 5.967, "b": 17.677, "c": 6.39, "beta": 93.62}, "sites": [["Cr", "4e", 0, 0.0508, 0.25], ["H", "4e", 0, 0.6457, 0.25], ["Br", "8f", 0.2337, 0.0498, 0.5886], ["Br", "8f", 0.2471, 0.1529, 0.1117]], "relaxed_in": "r²SCAN+U+rVV10 (U = 1 eV on Cr)", "starting_structure": "a calculated one from the Alexandria database"}, "ground_state": {"method": "r²SCAN+U+rVV10", "program": "our DFT code", "energy_above_hull_meV_per_atom": 59, "magnetic_order": "ferromagnetic", "kind_of_order_is_decided_in_this_method": false}, "notes_on_the_results": {"notes": ["The remaining notes are on the crystal's structure and ground state.", "The magnetic order is undecided, since the lowest states are too close to rank with confidence.", "The gap depends on the order: in r²SCAN+U+rVV10 and on the same k-points, another state, with opposed spins and no net moment, has a gap that is 0.22 eV wider."]}, "run_times": {"this_property": ["Our DFT code, r²SCAN+U+rVV10 single point with density of states (12 atoms, 100 k-points, 900-point k-mesh for the density of states, spin-polarised): 1.8 min on 16 vCPUs (Intel Xeon)."]}}